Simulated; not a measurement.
{"formula": "La4AgZn3", "space_group": "P4/mmm", "property": "optical response and colour of a metal", "method": {"name": "r²SCAN", "program": "dft", "known_error": "In our tests on 21 metals, its reflectance near 633 nm missed the measured one by 4 percentage points in the median, but by 19 to 28 in copper, TiN and AuAl₂, and in an earlier test by 38 in VN."}, "notes": ["The spectrum is that of independent particles, without local fields or spin–orbit coupling. The free electrons' damping isn't calculated, but taken as 0.1 eV. The transitions between bands are smeared by 0.1 eV, and their lifetimes, which would smooth peaks and dips, are left out.", "A reflectance is a flat surface's at normal incidence, and the colour is that of its mirror reflection in daylight. They and ε are means over polarisations. The film is free-standing and has that mean ε, and the sunlight is AM1.5G. The sphere is far smaller than the wavelength, and a value for a range is a mean over photon energy. The dip is the lowest clear local minimum from 390 to 750 nm, and its place is only rough.", "These are the figures of the magnetic order that is given, and can change much with that order. The plasma energy and colour can be far off if the moments are false. r²SCAN misplaces the f levels of La, so the transitions from or to them are unreliable.", "The lowest plasmon is taken as the first energy at which ε₁ rises through zero with an ε₂ under 2, or under 5 if that zero is sharp. The strongest peak of energy loss can lie far higher. Over 8 eV ε₁ often grazes zero, so the plasmon can be many eV wide, and another zero could have counted. Its energy hasn't been tested against measurement."], "caution": "The crystal's structure or ground state is in some doubt; see the notes after the results.", "structure": {"cell": {"a": 3.77, "c": 15.061}, "sites": [["La", "2g", 0, 0, 0.1306], ["La", "2g", 0, 0, 0.3764], ["Ag", "1c", 0.5, 0.5, 0], ["Zn", "1d", 0.5, 0.5, 0.5], ["Zn", "2h", 0.5, 0.5, 0.2537]], "relaxed_in": "r²SCAN", "starting_structure": "a calculated one from the Alexandria database"}, "values": {"unscreened_plasma_energy_of_free_electrons_eV": 3.62, "least_unscreened_plasma_energy_over_polarisations_eV": 2.5, "polarisation_of_plasmon_and_onset": "across c", "lowest_plasmon_eV": 11.58, "interband_onset_eV": null, "reflectance_percent": {"450 nm": 61, "550 nm": 59, "633 nm": 59, "650 nm": 59}, "permittivity_at_633_nm": {"ε1": -5.3, "ε2": 19}, "dip_in_reflectance": {"wavelength_nm": 560, "reflectance_percent": 59}, "interband_ε2": {"0.5 eV": 68, "0.75 eV": 39, "1 eV": 31, "1.25 eV": 30, "1.5 eV": 26, "2 eV": 19, "3 eV": 7.7, "5 eV": 6.9}, "plasmonic_quality_−ε1/ε2_at_633_nm": 0.28, "colour_CIELAB": {"L*": 82, "a*": -2, "b*": 0, "C*": 2}, "sunlight_absorbed_by_an_opaque_piece_percent": 37, "daylight_through_a_10_nm_film_percent": 24, "width_of_hyperbolic_range_eV": 0.0, "absorption_of_a_small_sphere_in_water_um2_per_um3": {"400 to 700 nm": 22, "700 to 1350 nm": 5.3}, "mean_interband_ε2_from_800_to_2500_nm": 35}, "ground_state": {"method": "r²SCAN", "program": "dft", "energy_above_hull_meV_per_atom": 0, "magnetic_order": "ferromagnetic", "kind_of_order_is_decided_in_this_method": false}, "notes_on_the_results": {"notes": ["The free electrons' plasma energy is 3.62 eV (4.1 across c and 2.5 along c). The plasmon is given for light polarised across c, where the crystal conducts best. That polarisation's ε₁ first rises through zero at 4.91 eV, but with an ε₂ of 5.7 that is too damped to count as a plasmon. The lowest zero that is sharp, or has little loss, is the plasmon at 11.58 eV.", "For light polarised across c, the ε₂ of the transitions between bands is already over 1 at 0.3 eV, the lowest energy that is looked at, so no onset is given. A clear window, in which it stays under 1 just above the plasmon, is looked for only where the plasmon lies under 5 eV.", "At 633 nm, depending on the polarisation, it reflects 58% across c and 61% along c, a contrast of 3 points.", "Between 0.5 and 5 eV, a small sphere of it in water absorbs with its most prominent peak at 4.72 eV, where its cross-section for each volume is 77 μm² per μm³ and ε is −1.4 + 5.5i. The sphere's plasmon needs ε₁ near −3.5 and a small ε₂.", "From 0.3 eV, the lowest energy that is looked at, to 0.36 eV, ε₁ is negative for one polarisation and positive for another, and that is the widest of several such stretches. But to count as hyperbolic it has to be larger in size than ε₂ in both, and no such range is 0.05 eV wide. Within that stretch it comes nearest at 0.30 eV, where ε is −154 + 147i across c and 40 + 217i along c.", "The remaining notes are on the crystal's structure and ground state.", "The magnetic order is undecided, since the lowest states are too close to rank with confidence. DFT often gives a metal weak moments that the real one lacks, so this one's may not be real."]}, "run_times": {"this_property": ["r²SCAN single point with independent-particle optics (8 atoms, 400 k-points, 159 bands, k·p interpolation between the k-points, spin-polarised): 5.6 min on 4 vCPUs (AMD EPYC)."]}}